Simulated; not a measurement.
{"formula": "InSeS", "space_group": "P2_1/c", "property": "relaxed structure and formation energy", "method": {"name": "r²SCAN+rVV10", "program": "dft", "known_error": "On compounds with a large volume per atom in our tests, it missed measured formation enthalpies by 0.06 eV per atom and volumes by 1.7% on average. Its competing phases and elements may have used any of our builds. Put on one zero, their energies agreed within 0.13 meV per atom in nine of ten, but about one magnetic run in fifty ended in another state."}, "notes": ["A learned potential took the relaxation's first steps, and DFT finished it. No distortion of lower symmetry was looked for, except any that an order of spins or orbitals brings, so the crystal may be unstable against one.", "The hull is built from a list of measured and predicted phases of these elements, in the same method. Most of those were relaxed by a learned potential and then loosely by DFT, which in a few left the potential's cell as it was.", "The formation energy is relative to fcc In, trigonal Se and orthorhombic S₈.", "Our list of phases has no other structure of this formula, so none was compared.", "The gap in r²SCAN+rVV10 is typically 20 to 30% too narrow, by our tests."], "structure": {"cell": {"a": 5.402, "b": 8.576, "c": 6.69, "beta": 91.77}, "sites": [["In", "4e", 0.0271, 0.0781, 0.2452], ["Se", "4e", 0.3508, 0.5966, 0.5383], ["S", "4e", 0.1678, 0.1604, 0.5877]], "relaxed_in": "r²SCAN+rVV10", "before_relaxation": {"source": "a calculated one from the Alexandria database", "space_group": "P2_1/c", "cell": {"a": 5.509, "b": 8.768, "c": 6.786, "beta": 92.14}, "sites": [["In", "4e", 0.0271, 0.073, 0.2453], ["Se", "4e", 0.3507, 0.5954, 0.5349], ["S", "4e", 0.1555, 0.1643, 0.5847]]}}, "values": {"formation_energy_eV_per_atom": -0.522, "energy_above_hull_meV_per_atom": 94, "cohesive_energy_eV_per_atom": 3.33, "band_gap_eV": 1.59, "gap_is_direct": false, "least_direct_gap_eV": 1.88, "density_g_per_cm3": 4.84, "volume_Å3_per_atom": 25.82, "magnetic_order": "none", "dimensions_of_bonding": 3, "is_polar": false, "nearest_neighbours_Å": {"Se–Se": 2.38, "In–S": 2.49}, "neighbours": {"In": "3 S (1 at 2.49, 1 at 2.57 and 1 at 2.60 Å) and 2 Se at 2.71 and 2.75 Å", "Se": "1 Se at 2.38 Å and 2 In at 2.71 and 2.75 Å", "S": "3 In (1 at 2.49, 1 at 2.57 and 1 at 2.60 Å)"}, "shortest_distances_of_other_pairs_Å": {"In–In": 3.55}, "lowest_mixture_of_other_formulas": [{"formula": "In2S3", "space_group": "I4_1/amd", "share_of_atoms": 0.556, "formation_energy_eV_per_atom": -0.772, "structure_is_from": "the Materials Project"}, {"formula": "In2Se3", "space_group": "I4_1/amd", "share_of_atoms": 0.278, "formation_energy_eV_per_atom": -0.674, "structure_is_by_analogy": true}, {"formula": "Se", "share_of_atoms": 0.167}], "energy_above_that_mixture_meV_per_atom": 94}, "notes_on_the_results": {"notes": ["Through its 2 Se and 3 S, In shares edges with 2 In, and corners with 4 In (In–S–In 112 to 122°).", "No moments survive from a start with parallel spins.", "The band gap is indirect, from the zone-boundary point k = (0.5, 0, 0) to a point near k = (0.19, 0.01, −0.05). The least direct gap lies at a point near k = (0.22, 0, −0.08). Here k is in the reciprocal axes of the conventional cell."]}, "run_times": {"relaxation_and_ground_state": ["The learned potential PET-MAD, first guess at the structure, which DFT may not use (12 atoms): 12 s on 4 vCPUs (AMD EPYC).", "r²SCAN+rVV10 single point, 2 runs (12 atoms): 10 s (36 k-points, spin-polarised) and 13 s (120 k-points) on 4 vCPUs (AMD EPYC 9R45).", "r²SCAN+rVV10 relaxation (12 atoms, 36 k-points, 7 steps): 8 s on 16 vCPUs (AMD EPYC).", "r²SCAN+rVV10 single point with band energies, 4 runs (12 atoms, 36 k-points): from 11 s (bands at 15 k-points) to 15 s (bands at 100 k-points) on 4 vCPUs, summing to 53 s.", "Together these used 8.0 vCPU-minutes."]}}